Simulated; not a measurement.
{"formula": "La2ScSbO7", "space_group": "Imma", "property": "large polarons", "method": {"name": "r²SCAN, by Fröhlich's model and Feynman's solution of it, from the band masses, the Born charges and the vibrations at Γ", "program": "dft", "known_error": "In our tests on six simple semiconductors and halides, the electrons' coupling lay within 20% of the value that follows from measurements in five (listed by Devreese, arXiv:cond-mat/0004497) and was half of it in CuCl (whose measured phonon we took from memory), and holes, edges of d or f bands and compounds of Pb, Bi or Po weren't tested."}, "notes": ["Spin–orbit coupling is left out. Where an edge is made of the levels of Sb, other than s levels, it can change that carrier's mass severalfold, and the other values change with the mass.", "Masses are in electron masses, at the polar phonons' energy from each band edge, and α is the Fröhlich coupling. The model leaves out short-range forces, which can trap a carrier whatever its α.", "Here k is in the reciprocal vectors of the cell that is given.", "The remaining notes are on the crystal's structure and ground state.", "The gap in r²SCAN is typically 20 to 30% too narrow, by our tests."], "values": {"electron_frohlich_coupling": 2.19, "electron_polaron_binding_meV": 144, "electron_polaron_mass_m_e": 0.94, "hole_frohlich_coupling": 3.44, "hole_polaron_binding_meV": 231, "hole_polaron_mass_m_e": 3.4, "mean_longitudinal_polar_phonon_meV": 64}, "structure": {"cell": {"a": 7.535, "b": 7.59, "c": 10.664}, "sites": [["La", "4a", 0, 0, 0], ["La", "4c", 0.25, 0.25, 0.25], ["Sc", "4d", 0.25, 0.25, 0.75], ["Sb", "4b", 0, 0, 0.5], ["O", "4e", 0, 0.25, 0.1277], ["O", "4e", 0, 0.25, 0.4323], ["O", "4e", 0, 0.25, 0.8407], ["O", "16j", 0.1926, 0.0371, 0.6239]], "relaxed_in": "r²SCAN", "starting_structure": "a guess, made by putting other elements into another crystal's structure, and relaxing or resizing it with learned potentials"}, "ground_state": {"method": "r²SCAN", "program": "dft", "energy_above_hull_meV_per_atom": 0, "magnetic_order": "none"}, "notes_on_the_results": {"notes": ["ε∞ is 4.22 and ε₀ is 19.8, and 1/ε∞ − 1/ε₀, as a mean over directions, is 0.187. The longitudinal polar modes that screen most lie between 32 and 86 meV.", "Electrons, at Γ: the conductivity mass is 0.61, and α uses ⟨√m⟩² = 0.61. Summed over the polar modes, α is 2.19, and with a mean phonon of 64 meV the length √(ħ/2mω) is 9.8 Å. The polaron is bound by 144 meV, and its mass is 0.94.", "Holes, at the zone-boundary point k = (0, 0, 1): the conductivity mass is 1.2, and α uses ⟨√m⟩² = 1.5. Summed over the polar modes, α is 3.44, and with a mean phonon of 64 meV the length √(ħ/2mω) is 6.3 Å. The polaron is bound by 231 meV, and its mass is 3.4. With the band's anisotropy, the coupling is taken to add to the polaron's mass as α = 4.23 would in a round band. By direction and band, the masses run from about 0.59 to 3.4 or more, so one mass stands for them only roughly."]}, "run_times": {"this_property": ["r²SCAN DFPT Γ-point phonons, permittivity and Born charges with their ground state (22 atoms, 3×3×3 k-mesh, further k-points of its own for the field's response): 1.8 min on 16 vCPUs (AMD EPYC).", "r²SCAN single point with band energies, 2 runs (22 atoms, 3×3×3 k-mesh, bands at 56 k-points): 10 to 14 s each on 16 vCPUs (AMD EPYC).", "Together these used 35 vCPU-minutes."]}}